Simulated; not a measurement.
{"formula": "V4FeRu", "space_group": "P4/mmm", "property": "Mössbauer parameters", "of": {"nucleus": "99Ru"}, "method": {"name": "r²SCAN", "program": "dft", "known_error": "In our tests its isomer shifts missed 11 measured ones by 0.06 mm/s on average, of a range of 1.9."}, "notes": ["The parameters are for atoms at rest. Velocities are for the γ ray of 89.4 keV. The coupling is eQVzz, for the excited level's tabulated quadrupole moment Q of +231 mb (Stone, IAEA, INDC(NDS)-0833, 2021).", "The hyperfine field rests on the calculated magnetic order, leaves out its orbital and dipolar parts, which can be as large, and isn't given as a value. In our tests on two oxides, with parallel spins, it was 0.9 and 2.9 times the measured one.", "The isomer shift is against Ru metal, from the density at the nucleus by a straight line that is fitted to the measured shifts of 11 sites. Four of those are complex ions, which we calculated in salts of our own choice. We haven't compared this nucleus's calculated couplings with measured ones.", "The gradients are those of the magnetic state, whose order, uneven filling of the orbitals or slight distortion can give a site a gradient or an asymmetry that the structure's symmetry forbids.", "The remaining notes are on the crystal's structure and ground state.", "r²SCAN puts the magnetic metals Cr, Fe and Co too low in energy beside many of their compounds, so one that has been made can seem unstable, most of all where that element is among its competing phases.", "r²SCAN can give a metal moments that are too large, or that the real one lacks, and can choose the wrong order."], "caution": "The crystal's structure or ground state is in some doubt; see the notes after the results.", "values": {"sites": {"Ru": {"isomer_shift_mm_per_s": 0.13, "quadrupole_coupling_mm_per_s": -0.19, "Vzz_1e21_V_per_m2": -2.48, "asymmetry": 0, "Vzz_axis": "along c", "contact_hyperfine_field_T": null}}}, "structure": {"cell": {"a": 2.96, "c": 8.917}, "sites": [["V", "2g", 0, 0, 0.3292], ["V", "2h", 0.5, 0.5, 0.162], ["Fe", "1a", 0, 0, 0], ["Ru", "1d", 0.5, 0.5, 0.5]], "relaxed_in": "r²SCAN", "starting_structure": "a calculated one from the Alexandria database"}, "ground_state": {"method": "r²SCAN", "program": "dft", "energy_above_hull_meV_per_atom": 36, "magnetic_order": "ferrimagnetic", "kind_of_order_is_decided_in_this_method": false}, "notes_on_the_results": {"notes": ["At Ru the calculation gives a contact hyperfine field of −5.2 T, counted as positive along the crystal's net spin moment.", "By Löwdin's projections, Ru's d orbitals hold 7.35 electrons, and dxy + dx²−y² − (dxz + dyz)/2 − dz² is +0.03, with z along the axis of Vzz. These counts move charge from anions to cations, so they compare only between sites with like neighbours, and to about 0.03 electron. A positive imbalance makes Vzz more positive, but uneven p orbitals, which aren't counted, often outweigh it.", "The remaining notes are on the crystal's structure and ground state.", "The magnetic order is undecided, since the lowest states are too close to rank with confidence."]}, "run_times": {"this_property": ["r²SCAN single point with electric field gradients, 2 runs (6 atoms, spin-polarised): 40 s (2,250 k-points) and 62 s (5,120 k-points) on 16 vCPUs (AMD EPYC).", "r²SCAN single point (6 atoms, 1,152 k-points, spin-polarised): 74 s on 4 vCPUs (AMD EPYC).", "Together these used 32 vCPU-minutes."]}}